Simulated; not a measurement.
{"formula": "CaYGaO4", "space_group": "Pnma", "property": "Seebeck coefficient against doping and temperature", "of": {"carriers": "electrons"}, "method": {"name": "Boltzmann equation at a constant relaxation time, on r²SCAN's bands with spin–orbit coupling", "program": "The DFT code and BoltzTraP2 26.3.1", "known_error": "In our only tests with gaps over 1 eV in r²SCAN, on three oxides and TiCoSb, whose gaps reach 2.2 eV, it fell short of all 14 measured coefficients, typically by a third. Our checks add no k-points between the lines that a note describes, so a value can occasionally be off by several times what they show, above all where many bands cross near an edge, as in a supercell."}, "notes": ["Each mass is that of one parabolic band with as many electrons and the same conductivity or Seebeck coefficient.", "The values without an axis are for grains of all orientations side by side.", "While one sign of carrier conducts, the coefficient depends on how the relaxation time changes with energy, and not on its length. The second set of values has scattering in proportion to the density of states, which in doped crystals missed measurements by more, nearly always falling short, and sometimes had the wrong sign.", "The highest power factor is sought among the dopings of 10¹⁷ to 10²¹ per cm³ that give the coefficient the carriers' own sign, and leave the Fermi level within 0.5 eV of the gap.", "Doping only moves the Fermi level in the static crystal's bands, which is crude at 10²¹ per cm³. Phonon drag and polarons are left out, and whether the crystal can be so doped or so heated isn't calculated.", "The remaining notes are on the crystal's structure and ground state.", "The gap in r²SCAN is typically 20 to 30% too narrow, by our tests."], "structure": {"cell": {"a": 11.355, "b": 6.56, "c": 5.284}, "sites": [["Ca", "4a", 0, 0, 0], ["Y", "4c", 0.2221, 0.25, 0.497], ["Ga", "4c", 0.4032, 0.25, 0.941], ["O", "4c", 0.0525, 0.25, 0.7068], ["O", "4c", 0.3994, 0.25, 0.2826], ["O", "8d", 0.1699, 0.5323, 0.2713]], "relaxed_in": "r²SCAN", "starting_structure": "a calculated one from the Materials Cloud three-dimensional crystals database, as copied in the data set Massive Atomic Diversity"}, "values": {"net_doping_per_cm3": [1e+18, 1e+19, 1e+20, 1e+21], "seebeck_coefficient_microvolt_per_K": {"300 K": [-392, -202, -63, null], "600 K": [-482, -287, -117, null], "900 K": [-537, -340, -159, null]}, "seebeck_coefficient_with_scattering_by_density_of_states_microvolt_per_K": {"300 K": [-346, -161, -39, null], "600 K": [-434, -240, -79, null], "900 K": [-485, -289, -113, null]}, "seebeck_coefficient_by_axis_microvolt_per_K": {"a": {"300 K": [null, null, -63, null], "600 K": [-482, -287, -116, null], "900 K": [-536, -339, -158, null]}, "b": {"300 K": [-392, -203, -64, null], "600 K": [-484, -289, -119, null], "900 K": [-539, -343, -161, null]}, "c": {"300 K": [-391, -202, -63, null], "600 K": [-481, -286, -116, null], "900 K": [-535, -339, -157, null]}}, "conductivity_over_relaxation_time_1e18_per_ohm_m_s": {"300 K": [0.061, 0.6, 5.7, null], "600 K": [0.058, 0.58, 5.5, null], "900 K": [0.056, 0.56, 5.4, null]}, "conductivity_over_relaxation_time_by_axis_1e18_per_ohm_m_s": {"a": {"300 K": [null, null, 5.6, null], "600 K": [0.058, 0.58, 5.5, null], "900 K": [0.055, 0.55, 5.3, null]}, "b": {"300 K": [0.064, 0.63, 6.0, null], "600 K": [0.062, 0.61, 5.9, null], "900 K": [0.06, 0.6, 5.8, null]}, "c": {"300 K": [0.058, 0.58, 5.4, null], "600 K": [0.056, 0.55, 5.2, null], "900 K": [0.053, 0.53, 5.0, null]}}, "fermi_level_above_the_conduction_band_bottom_eV": {"300 K": [-0.05, 0.02, 0.16, null], "600 K": [-0.16, -0.03, 0.15, null], "900 K": [-0.29, -0.11, 0.12, null]}, "conductivity_mass_in_electron_masses": {"300 K": [0.46, 0.47, 0.5, null], "600 K": [0.48, 0.49, 0.51, null], "900 K": [0.5, 0.5, 0.52, null]}, "seebeck_mass_in_electron_masses": {"300 K": [0.45, 0.45, 0.47, null], "600 K": [0.46, 0.46, 0.47, null], "900 K": [0.47, 0.47, 0.48, null]}, "highest_power_factor_over_relaxation_time_1e10_W_per_m_K2_s": {"300 K": 2.8, "600 K": 7.6, "900 K": 14}, "doping_at_that_power_factor_per_cm3": {"300 K": 3e+19, "600 K": 7e+19, "900 K": 1e+20}, "seebeck_coefficient_at_that_power_factor_microvolt_per_K": {"300 K": -131, "600 K": -136, "900 K": -136}, "gap_of_these_bands_eV": 4.3}, "ground_state": {"method": "r²SCAN", "program": "dft", "energy_above_hull_meV_per_atom": 0, "magnetic_order": "none"}, "notes_on_the_results": {"notes": ["The bands have a gap of 4.30 eV, against a gap of 4.31 eV without spin–orbit coupling.", "Within 0.3 eV of their bottom, the conduction bands have minima at Γ (one valley).", "The sums count the calculated bands' states within 1.2 eV of the band edges, with BoltzTraP2's limit on the Fermi function's argument (fd._FD_XMAX) set to 60. For the second set, our script finds the mean squared velocity at each energy in bins of 0.005 meV, on up to eight randomly shifted k-meshes.", "BoltzTraP2 interpolated the bands from 233 k-points that symmetry leaves distinct, and misses further points near the edges by about 2 meV. The crystal's lattice planes lie up to 11.4 Å apart, so each k-point near a band edge was put on a line of 12 across the zone, at right angles to those planes. As a check, the sums were repeated with lines of half as many, and with a Fourier series that is smoother from one line to the next, each time with other random shifts. That changes the given tables of Seebeck coefficients and conductivities by 4% or less, with a coefficient's size taken as at least 86 μV/K and at most 500. Any that it changes by over 5%, or doesn't give, is null, as is an axis's coefficient wherever its conductivity is. So is any mass or power factor that rests on one, or itself changes by over 10%, or whose best doping isn't settled.", "A Seebeck coefficient is also null where the Fermi level would lie over 0.5 eV beyond the gap, which wasn't calculated."]}, "run_times": {"this_property": ["r²SCAN+SOC single point with band energies, 3 runs (28 atoms, 24 k-points): from 31 s (bands at 27 k-points) to 76 s (bands at 73 k-points) on 16 vCPUs (AMD EPYC), summing to 2.5 min.", "r²SCAN+SOC single point with band energies (28 atoms, 24 k-points, bands at 143 k-points): 8.5 min on 16 vCPUs (Intel Xeon).", "BoltzTraP2, band interpolation and Boltzmann transport, 3 runs (28 atoms, 26 bands): from 18 s (233 irreducible k-points) to 20 s (162 irreducible k-points) on 4 vCPUs (AMD EPYC), summing to 57 s.", "BoltzTraP2, band interpolation and search for valleys (28 atoms, 26 bands, 96 irreducible k-points): 3 s on 4 vCPUs (AMD EPYC).", "Together these used 3.0 vCPU-hours."]}}